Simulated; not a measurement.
{"formula": "CuV2Te4", "space_group": "Pm", "property": "magnetic moments under pressure", "method": {"name": "r²SCAN, from cells of slightly less and more volume with the shape and atoms relaxed, at 0 K", "program": "dft", "known_error": "In our tests of r²SCAN on three strongly magnetic metals, the net moment's fall with pressure was within 12% of the measured one in two of them, but three times too small in YFe₂, and in 29 crystals whose d ln m/d ln V was 1 or more, another meta-GGA found no magnetic order in half, and typically differed by a factor of two in the rest."}, "notes": ["The values leave out spin–orbit coupling.", "The remaining notes are on the crystal's structure and ground state.", "r²SCAN can give a metal moments that are too large, or that the real one lacks, and can choose the wrong order."], "structure": {"cell": {"a": 6.681, "b": 3.946, "c": 6.986, "beta": 107.71}, "sites": [["Cu", "1a", 0, 0, 0], ["V", "1a", 0.1874, 0, 0.4144], ["V", "1b", 0.6033, 0.5, 0.4051], ["Te", "1a", 0.4046, 0, 0.1471], ["Te", "1a", 0.8798, 0, 0.6191], ["Te", "1b", 0.3907, 0.5, 0.6663], ["Te", "1b", 0.8986, 0.5, 0.1874]], "relaxed_in": "r²SCAN", "starting_structure": "a calculated one, made by putting other elements into a structure from the Materials Project or the Crystallography Open Database and relaxing it with the learned potential PET-OMat"}, "values": {"log_moment_slope_with_log_volume": 0.46, "hydrostatic_bulk_modulus_GPa": 50.4}, "ground_state": {"method": "r²SCAN", "program": "dft", "energy_above_hull_meV_per_atom": 40, "magnetic_order": "ferromagnetic"}, "notes_on_the_results": {"notes": ["With 2% less and more volume (steps of 0.02 in ln V), and the shape and atoms relaxed, in the same magnetic order, the pressure changes by +1.06 and −0.96 GPa, which is a bulk modulus of 50.4 GPa. Each 1% of volume changes a by 0.34%, b by 0.35% and c by 0.28%, and the angles too.", "The integral of the spin density's size, which is 0.77 μB per atom, changes by −0.92% when squeezed and by +0.92% when stretched, so d ln m/d ln V is 0.46. The net moment changes by −0.003 and +0.002 μB per formula unit."]}, "run_times": {"this_property": ["r²SCAN relaxation in a fixed cell, 9 runs (7 atoms, 490 k-points, spin-polarised): from 47 s (3 steps) to 92 s (5 steps) on 16 vCPUs (AMD EPYC), summing to 9.5 min."]}}